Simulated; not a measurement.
{"formula": "Eu2Ru2O7", "space_group": "Fd-3m", "property": "a calculation that gave no result", "of": {"calculation": "the spins' linear response", "settings": {"transition": "Curie", "functional": "r2SCAN+U"}}, "method": {"name": "the spins' linear response, for the crystal as relaxed in r²SCAN", "program": "dft"}, "notes": ["The remaining notes are on the crystal's structure and ground state.", "r²SCAN can make the volume of a compound of divalent Eu 5% too small. It also binds trivalent Eu too weakly, by about 0.6 eV for each Eu atom beyond its usual error, in our test against measurement.", "r²SCAN can give a metal moments that are too large, or that the real one lacks, and can choose the wrong order."], "caution": "The crystal's structure or ground state is in some doubt; see the notes after the results.", "structure": {"origin_choice": 2, "cell": {"a": 10.291}, "sites": [["Eu", "16c", 0, 0, 0], ["Ru", "16d", 0.5, 0.5, 0.5], ["O", "8a", 0.125, 0.125, 0.125], ["O", "48f", 0.4211, 0.125, 0.125]], "relaxed_in": "r²SCAN", "starting_structure": "a calculated one from the Materials Project"}, "ground_state": {"method": "r²SCAN", "program": "dft", "energy_above_hull_meV_per_atom": 0, "magnetic_order": "ferrimagnetic", "kind_of_order_is_decided_in_this_method": false}, "notes_on_the_results": {"notes": ["The calculation in r²SCAN+U (U = 5.4 eV on Eu) gave no ordering temperature. The response couldn't be completed, as happens where a moment dies on the finer mesh or the state is unstable, so there are no values.", "The remaining notes are on the crystal's structure and ground state.", "Its Eu has a moment of about 6 μB, which marks it as trivalent, or nearly so. The real trivalent ion has no moment in its ground state, since its orbital moment, which is left out here, cancels its spin. r²SCAN also puts its one empty majority-spin 4f level at or just above the Fermi level, which closes any real gap or makes it far too narrow.", "The magnetic order is undecided, since the states that were compared may fill their orbitals differently.", "In its magnetic order, a distortion strains the crystal by up to 0.2% and shifts atoms by up to 0.04 Å, which is averaged out in the structure that is given.", "r²SCAN puts europium's filled 4f states too high, which often closes a gap, and then makes its magnetic order unreliable. In that functional the crystal's electrons nearly fill whole bands, so the real one may well be a semiconductor.", "The ground state leaves out spin–orbit coupling, which is strong on Ru, and can change or remove the moments, and with them the order and any gap."]}, "run_times": {"this_calculation": ["r²SCAN+U single point (22 atoms, 72 k-points, spin-polarised, light settings): 28 s on 4 vCPUs (AMD EPYC).", "r²SCAN+U single point with exchange couplings, stopped by an error (22 atoms, 7×7×7 k-mesh, spin-polarised): 22 min on 32 vCPUs (AMD EPYC).", "Together these used 12 vCPU-hours."]}}